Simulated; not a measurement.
{"formula": "Cu5SnO4(BO3)2", "space_group": "P2_1/c", "property": "magnetic ground state among collinear orders", "method": {"name": "r²SCAN", "program": "dft", "known_error": "On insulators without a U in our tests, it told rightly whether a magnet has a net moment or is an antiferromagnet in 124 of 135, missed measured ordered moments by 0.4 μB on average, and gave an order to 9 of 22 that really have none. Its competing phases and elements may have used any of our builds. Put on one zero, their energies agreed within 0.13 meV per atom in nine of ten, but about one magnetic run in fifty ended in another state."}, "notes": ["The moments are spins alone, and a site's is that within a sphere whose radius is about 0.4 of its atom's shortest bond.", "A label such as Cu1 counts that element's sites, in the structure's order.", "The values with spin–orbit coupling rest on a further run, with no atom moved and the spins started along c. All the others leave it out."], "caution": "Some of these results are doubtful; see the notes after them.", "values": {"magnetic_order": "ferrimagnetic", "kind_of_order_is_decided_in_this_method": true, "net_moment_μB_per_formula_unit": 1.0, "magnetisation_T": 0.062, "site_moments_μB": {"Cu1": 0.66, "Cu2": 0.65, "Cu3": -0.64, "Cu4": 0.67, "Cu5": 0.65, "Cu6": -0.65, "O1": 0.1, "O4": 0.09, "O7": -0.03, "O8": 0.03, "O9": 0.05}, "with_spin_orbit": {"sizes_of_spin_moments_μB": {"Cu": 0.65}, "net_spin_moment_μB_per_formula_unit": 1.0}, "without_it_on_the_same_k_points": {"sizes_of_spin_moments_μB": {"Cu": 0.65}, "net_spin_moment_μB_per_formula_unit": 1.0}, "list_of_orders": [{"order": "the ground state's order (spins opposed in none of the Cu4–Cu5 pairs at 2.85 Å, all of the Cu5–Cu6 pairs at 2.95 Å, none of the Cu1–Cu4 pairs at 2.96 Å and none of the Cu4–Cu5 pairs at 4.23 Å)", "energy_meV_per_magnetic_atom": -13.6}, {"order": "spins opposed in none of the Cu4–Cu5 pairs at 2.85 Å, none of the Cu5–Cu6 pairs at 2.95 Å, all of the Cu1–Cu4 pairs at 2.96 Å and none of the Cu4–Cu5 pairs at 4.23 Å", "energy_meV_per_magnetic_atom": -12.2}, {"order": "spins opposed in none of the Cu4–Cu5 pairs at 2.85 Å, all of the Cu5–Cu6 pairs at 2.95 Å, all of the Cu1–Cu4 pairs at 2.96 Å and none of the Cu4–Cu5 pairs at 4.23 Å", "energy_meV_per_magnetic_atom": -11.8}, {"order": "spins opposed in all of the Cu4–Cu5 pairs at 2.85 Å, all of the Cu5–Cu6 pairs at 2.95 Å, all of the Cu1–Cu4 pairs at 2.96 Å and all of the Cu4–Cu5 pairs at 4.23 Å", "energy_meV_per_magnetic_atom": -10.8}, {"order": "parallel spins", "energy_meV_per_magnetic_atom": 0}]}, "structure": {"cell": {"a": 6.397, "b": 9.599, "c": 12.184, "beta": 94.2}, "sites": [["Cu", "2a", 0, 0, 0], ["Cu", "2b", 0.5, 0, 0], ["Cu", "4e", 0.0243, 0.0001, 0.2792], ["Cu", "4e", 0.2028, 0.7339, 0.6233], ["Cu", "4e", 0.2596, 0.5188, 0.9994], ["Cu", "4e", 0.4644, 0.5236, 0.225], ["Sn", "4e", 0.2906, 0.2352, 0.8762], ["B", "4e", 0.1804, 0.7247, 0.3675], ["B", "4e", 0.3188, 0.2477, 0.1287], ["O", "4e", 0.0255, 0.105, 0.8552], ["O", "4e", 0.0948, 0.1092, 0.4111], ["O", "4e", 0.1607, 0.6581, 0.2668], ["O", "4e", 0.1757, 0.6535, 0.4656], ["O", "4e", 0.2124, 0.6336, 0.8673], ["O", "4e", 0.2946, 0.1111, 0.628], ["O", "4e", 0.3268, 0.1745, 0.2259], ["O", "4e", 0.3287, 0.1674, 0.036], ["O", "4e", 0.4311, 0.6396, 0.0955], ["O", "4e", 0.5047, 0.5792, 0.6442]], "relaxed_in": "r²SCAN", "starting_structure": "a calculated one from the Open Quantum Materials Database"}, "ground_state": {"method": "r²SCAN", "program": "dft", "energy_above_hull_meV_per_atom": 43}, "notes_on_the_results": {"notes": ["By their coarse meshes of k-points, the list's energies can be several meV off.", "Spins are parallel out to 2.85 Å, and opposed in all of the Cu5–Cu6 pairs at 2.96 Å and in all of the Cu3–Cu5 pairs at 2.98 Å. The pairs that O bridges at over 140° are Cu–O–Cu at 4.22 Å (153°), all parallel.", "This is the lowest state found from 94 collinear starts. The list's distances and energies, per Cu, are from rougher runs with fewer k-points, on the structure relaxed from parallel spins. With the two compared states relaxed and with the full k-points, this state lies 15.5 meV per Cu below parallel spins. The list leaves out further states, from −11.0 up.", "Without a U, the gap in r²SCAN of a compound with moments on an open d shell can be several times too narrow."]}}